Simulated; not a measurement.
{"formula": "Mg3GaN", "space_group": "Pm-3m", "property": "orbital make-up of the electronic states", "method": {"name": "r²SCAN, with Löwdin's projections of the states", "program": "our DFT code", "known_error": "In our tests on 61 crystals, our DFT code and VASP agreed within 0.05 eV on a centre and 1 point on a share nine times in ten, but another choice of orbitals often changes a share by 10 to 60% of itself, and typically moves a centre by 0.1 eV, or by 0.3 for an early metal's d and 0.7 for a metal's p."}, "notes": ["Our DFT code projects the states on free atoms' orbitals, made orthogonal by Löwdin's method, and our own script averages over energy, so counts and shares are approximate.", "A shell's centre is the mean energy of the middle 80% of its filled states, over all its element's atoms, and its marks are the means around their 10% and 90% points. Its count includes its share of the bonds, so a formally empty shell has one too.", "What a shell has below the lowest energy that is counted, as in the 2s bands of N, O and F, is left out, so its count can be short.", "Energies are from the Fermi level, and states are counted down to −12 eV, or −17 for Ga 4s. A shell may have gaps between its marks, so its centre is a mean and needn't be a level. Weight in a distant band can pull a mark far out, and the centre too.", "Densities of states are of both spins, and are converged to about 5%, except beside narrow peaks and in dips. Those at the Fermi level are averaged over about 0.1 eV, so beside a steep edge they take in its tail.", "The rest of the states lies in shells that aren't named, such as most elements' outer s, or in no orbital, as between the atoms. Most metals' empty p shells aren't projected on, so their neighbours' counts and shares take in part of that weight."], "values": {"filled_shells": {"Ga 4s": {"electrons_per_atom": 1.7, "centre_eV": -6.3, "lower_mark_eV": -7.8, "upper_mark_eV": -2.8}, "Ga 4p": {"electrons_per_atom": 3.3, "centre_eV": -2.04, "lower_mark_eV": -5.1, "upper_mark_eV": -0.3}, "N 2p": {"electrons_per_atom": 5.0, "centre_eV": -3.57, "lower_mark_eV": -5.0, "upper_mark_eV": -1.2}}, "states_at_the_fermi_level_per_eV_per_atom": 0.27, "mean_states_per_eV_per_atom_in_ranges_from_the_fermi_level": {"−1.5 to 0 eV": 0.34, "−0.3 to 0 eV": 0.29, "0 to 0.3 eV": 0.26, "0 to 1.5 eV": 0.27}, "shares_at_the_fermi_level_percent": {"Ga 4p": 64, "N 2p": 18, "Ga 4s": 3, "the rest": 14}, "states_at_the_fermi_level_per_eV_per_atom_of_its_element": {"Ga 4s": 0.041, "Ga 4p": 0.88, "N 2p": 0.25}}, "structure": {"cell": {"a": 4.259}, "sites": [["Mg", "3c", 0, 0.5, 0.5], ["Ga", "1a", 0, 0, 0], ["N", "1b", 0.5, 0.5, 0.5]], "relaxed_in": "r²SCAN", "starting_structure": "a calculated one from the Open Quantum Materials Database"}, "ground_state": {"method": "r²SCAN", "program": "our DFT code", "energy_above_hull_meV_per_atom": 91, "magnetic_order": "none"}, "notes_on_the_results": {"notes": ["Within 1.5 eV of the Fermi level the density of states, per eV and atom and averaged over about 0.1 eV, is highest (0.54) at +0.75 eV. It stays above half of that from +0.48 to +1.03 eV. Within 1.5 eV of the Fermi level it is lowest (0.020) at the upper end of that range."]}, "run_times": {"this_property": ["Our DFT code, r²SCAN single point with density of states (5 atoms, 8×8×8 k-mesh, 16×16×16 k-mesh for the density of states): 10 s on 4 vCPUs (AMD EPYC)."]}}